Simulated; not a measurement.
{"formula": "YCo9Si2", "space_group": "I4_1/amd", "property": "electric field gradients and quadrupole couplings", "method": {"name": "r²SCAN", "program": "dft", "known_error": "In our tests on 74 crystals, none a known magnet or with a U, 83 quadrupole couplings lay typically 10% from the measured ones, but small ones can be far off, and in four salts with nearly degenerate d orbitals Fe's Mössbauer splittings were mostly 1.6 to 3 times too large."}, "notes": ["The gradients are for atoms at rest. Vzz is the tensor's principal value of largest size. A coupling is the size of eQVzz/h, for the isotope's tabulated quadrupole moment Q (Stone, IAEA, INDC(NDS)-0833, 2021). A site's number counts its element's sites in the structure's order.", "The gradients are those of the magnetic state, whose order, uneven filling of the orbitals or slight distortion can give a site a gradient or an asymmetry that the structure's symmetry forbids. Where it makes a site's atoms differ, the largest is given. An NQR line leaves out the hyperfine field of that order, which would split it.", "The remaining notes are on the crystal's structure and ground state.", "r²SCAN puts the magnetic metals Cr, Fe and Co too low in energy beside many of their compounds, so one that has been made can seem unstable, most of all where that element is among its competing phases.", "r²SCAN can give a metal moments that are too large, or that the real one lacks, and can choose the wrong order."], "caution": "Some of these results are doubtful; see the notes after them.", "values": {"sites": {"Y": {"Vzz_1e21_V_per_m2": 2.32, "asymmetry": 0.0}, "Co1": {"Vzz_1e21_V_per_m2": 7.39, "asymmetry": 0.0, "Vzz_axis": "along c", "isotope": "59Co", "quadrupole_coupling_size_MHz": 75.1, "highest_NQR_line_MHz": 16.1}, "Co2": {"Vzz_1e21_V_per_m2": 3.2, "asymmetry": 0.74, "Vzz_axis": "at 47° to its shortest bond (to Co)", "isotope": "59Co", "quadrupole_coupling_size_MHz": 32.5, "highest_NQR_line_MHz": 6.55}, "Si": {"Vzz_1e21_V_per_m2": 2.24, "asymmetry": 0.44}}}, "structure": {"origin_choice": 2, "cell": {"a": 9.53, "c": 6.457}, "sites": [["Y", "4a", 0, 0.75, 0.125], ["Co", "4b", 0, 0.25, 0.375], ["Co", "32i", 0.1217, 0.0419, 0.1905], ["Si", "8d", 0, 0, 0.5]], "relaxed_in": "r²SCAN", "starting_structure": "a calculated one from the Materials Project"}, "ground_state": {"method": "r²SCAN", "program": "dft", "energy_above_hull_meV_per_atom": 96, "magnetic_order": "ferromagnetic"}, "notes_on_the_results": {"notes": ["By Löwdin's projections, Co1's d orbitals hold 7.79 electrons, and dxy + dx²−y² − (dxz + dyz)/2 − dz² is +0.18, with z along the axis of Vzz; Co2's d orbitals hold 7.83 electrons, and dxy + dx²−y² − (dxz + dyz)/2 − dz² is +0.08, with z along the axis of Vzz. These counts move charge from anions to cations, so they compare only between sites with like neighbours, and to about 0.03 electron. A positive imbalance makes Vzz more positive, but uneven p orbitals, which aren't counted, often outweigh it.", "At Y and Si, a coarser mesh of k-points may change the gradient by up to a quarter, or by 0.04 × 10²¹ V/m² where it is small."]}, "run_times": {"this_property": ["r²SCAN single point with electric field gradients, 2 runs (24 atoms, spin-polarised): 75 s (320 k-points) and 2.1 min (640 k-points) on 16 vCPUs (AMD EPYC).", "r²SCAN single point (24 atoms, 320 k-points, spin-polarised): 98 s on 16 vCPUs (AMD EPYC).", "Together these used 80 vCPU-minutes."]}}